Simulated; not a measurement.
{"formula": "Pd12SnSb3", "space_group": "P4/mmm", "property": "Bader charges", "method": {"name": "r²SCAN, with Bader's analysis of the density", "program": "our DFT code", "known_error": "In our tests on over 100 crystals, our DFT code's and VASP's mean charges of an element differed by 0.01 e in the median, and by about 0.3 e at most, in perchlorates, where our DFT code's match a calculation with all the electrons."}, "notes": ["Sites are numbered by element in the order of the structure's list, and are given only where an element's atoms differ by 0.05 e or more.", "A Bader charge is not an oxidation state: in a salt it's usually smaller, and in an alloy it also counts how the atoms share the space.", "Our own script averages the atoms' charges, and gives any maximum of the density on a bond between two like atoms of a non-metal or metalloid to those atoms.", "Electrons between the atoms, as in an electride, count as an atom's unless the density has a maximum there.", "The values leave out spin–orbit coupling."], "structure": {"cell": {"a": 4.018, "c": 16.052}, "sites": [["Pd", "1a", 0, 0, 0], ["Pd", "1b", 0, 0, 0.5], ["Pd", "2g", 0, 0, 0.2503], ["Pd", "4i", 0, 0.5, 0.1246], ["Pd", "4i", 0, 0.5, 0.3747], ["Sn", "1c", 0.5, 0.5, 0], ["Sb", "1d", 0.5, 0.5, 0.5], ["Sb", "2h", 0.5, 0.5, 0.2487]], "relaxed_in": "r²SCAN", "starting_structure": "a calculated one from the Alexandria database"}, "values": {"mean_charges_e": {"Pd": -0.22, "Sn": 0.85, "Sb": 0.61}, "charges_of_unlike_sites_e": {"Pd1": -0.28, "Pd2": -0.2, "Pd3": -0.21, "Pd4": -0.25, "Pd5": -0.2}, "mean_basin_volumes_Å3": {"Pd": 16.0, "Sn": 15.7, "Sb": 17.3}}, "ground_state": {"method": "r²SCAN", "program": "our DFT code", "energy_above_hull_meV_per_atom": 55, "magnetic_order": "none"}, "run_times": {"this_property": ["Our DFT code, r²SCAN single point with Bader charges (16 atoms, 864 k-points): 36 s on 16 vCPUs (Intel Xeon)."]}}